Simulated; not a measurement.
{"series": "A free film of β (C2/m) Ga2O3 with (100) faces, 6 layers of cations thick, bare", "what_changes": "the strain", "about": "These values are gathered from the members' own records, and the series may have further members that aren't given here. A pair of members is compared in the methods that have both. The methods disagree on it if two put it in opposite orders, each by more than any stated margin, and it's otherwise too close to tell if one is within that margin. Signs are counted likewise. A percentage is null where the mean size is within the margin. Agreement between methods doesn't show that they're right.", "quantities": [{"quantity": "the mean surface energy of its two faces, in J/m²", "methods_and_checks": ["Single points, in VASP unless another code is named, on r²SCAN+rVV10 structures that the learned potential PET-MAD searched, at 0 K with static nuclei. One-shot HSE06 is HSE06's energy and levels on r²SCAN+rVV10's orbitals, without self-consistency. r²SCAN+rVV10's bare surface energies, as means over Wulff shapes, against 17 measured on oxides, nearly all by calorimetry on powders: 28% off on average (our mark is 25%), and 7 are too large in size; the changes between them are 79% off (mark 50%), and 37 of 49 go the right way. This missed our marks. The measurements disagree too: monoclinic ZrO2 has 3.45 J/m² by its heat of solution (Radha et al., 2009), and 1.93 by that of adsorbing water (Drazin and Castro, 2015). r²SCAN+rVV10's shifts of the outer atoms, against 18 from diffraction on TiO2, Al2O3, MgO and ZnO: 64% off on average (our mark is 40%), and 12 are too large in size; 16 of 18 have the right sign. This missed our marks. A search with twice the effort, from another seed, found a lower form, by over 0.02 J/m², in 0 of 40 bare films that keep their phase. The largest gain was 0.00 J/m², or 0% of their mean surface energy. The records give the forms so found, but a film with no such start may have missed as much."], "members": [{"member": "at -2% biaxial strain", "r²SCAN+rVV10": 0.822, "r²SCAN": 0.601, "PBEsol": 0.517, "LDA": 0.7, "one-shot HSE06": 0.459}, {"member": "at its crystal's own lattice", "r²SCAN+rVV10": 0.889, "r²SCAN": 0.673, "PBEsol": 0.59, "LDA": 0.774, "one-shot HSE06": 0.538, "PBEsol in Quantum ESPRESSO": 0.601}, {"member": "at +2% biaxial strain", "r²SCAN+rVV10": 0.968, "r²SCAN": 0.757, "PBEsol": 0.673, "LDA": 0.861, "one-shot HSE06": 0.629}, {"member": "with its lattice free", "r²SCAN+rVV10": 0.856, "r²SCAN": 0.654, "PBEsol": 0.567, "LDA": 0.706, "one-shot HSE06": 0.51}], "agreement": {"margin": 0.02, "all methods": {"on_each_member's_sign": {"agree": 4, "disagree": 0}, "on_each_pair's_order": {"agree": 4, "disagree": 0, "too_close_to_tell": 2}}, "r²SCAN against r²SCAN+rVV10": {"on_each_member's_sign": {"agree": 4, "disagree": 0}, "on_each_pair's_order": {"agree": 5, "disagree": 0, "too_close_to_tell": 1}, "mean_difference": -0.212, "mean_absolute_difference_as_percent_of_the_mean_size": 24.0, "mean_absolute_difference_in_changes_between_members_as_percent_of_their_mean_size": 13.2}, "PBEsol against r²SCAN+rVV10": {"on_each_member's_sign": {"agree": 4, "disagree": 0}, "on_each_pair's_order": {"agree": 6, "disagree": 0}, "mean_difference": -0.297, "mean_absolute_difference_as_percent_of_the_mean_size": 33.6, "mean_absolute_difference_in_changes_between_members_as_percent_of_their_mean_size": 11.0}, "LDA against r²SCAN+rVV10": {"on_each_member's_sign": {"agree": 4, "disagree": 0}, "on_each_pair's_order": {"agree": 5, "disagree": 0, "too_close_to_tell": 1}, "mean_difference": -0.123, "mean_absolute_difference_as_percent_of_the_mean_size": 14.0, "mean_absolute_difference_in_changes_between_members_as_percent_of_their_mean_size": 28.9}, "one-shot HSE06 against r²SCAN+rVV10": {"on_each_member's_sign": {"agree": 4, "disagree": 0}, "on_each_pair's_order": {"agree": 6, "disagree": 0}, "mean_difference": -0.35, "mean_absolute_difference_as_percent_of_the_mean_size": 39.6, "mean_absolute_difference_in_changes_between_members_as_percent_of_their_mean_size": 16.3}}}, {"quantity": "the film's energy over the compound's usual crystal, in meV per cation", "methods_and_checks": ["Single points, in VASP unless another code is named, on r²SCAN+rVV10 structures that the learned potential PET-MAD searched, at 0 K with static nuclei. One-shot HSE06 is HSE06's energy and levels on r²SCAN+rVV10's orbitals, without self-consistency. r²SCAN+rVV10's bare surface energies, as means over Wulff shapes, against 17 measured on oxides, nearly all by calorimetry on powders: 28% off on average (our mark is 25%), and 7 are too large in size; the changes between them are 79% off (mark 50%), and 37 of 49 go the right way. This missed our marks. The measurements disagree too: monoclinic ZrO2 has 3.45 J/m² by its heat of solution (Radha et al., 2009), and 1.93 by that of adsorbing water (Drazin and Castro, 2015). r²SCAN+rVV10's shifts of the outer atoms, against 18 from diffraction on TiO2, Al2O3, MgO and ZnO: 64% off on average (our mark is 40%), and 12 are too large in size; 16 of 18 have the right sign. This missed our marks. A search with twice the effort, from another seed, found a lower form, by over 0.02 J/m², in 0 of 40 bare films that keep their phase. The largest gain was 0.00 J/m², or 0% of their mean surface energy. The records give the forms so found, but a film with no such start may have missed as much."], "members": [{"member": "at -2% biaxial strain", "r²SCAN+rVV10": 161.6, "r²SCAN": 126.8, "PBEsol": 109.1, "LDA": 126.8, "one-shot HSE06": 98.9}, {"member": "at its crystal's own lattice", "r²SCAN+rVV10": 163.5, "r²SCAN": 123.9, "PBEsol": 108.5, "LDA": 142.4, "one-shot HSE06": 98.9}, {"member": "at +2% biaxial strain", "r²SCAN+rVV10": 202.3, "r²SCAN": 158.4, "PBEsol": 142.4, "LDA": 193.3, "one-shot HSE06": 137.0}, {"member": "with its lattice free", "r²SCAN+rVV10": 157.5, "r²SCAN": 120.3, "PBEsol": 104.4, "LDA": 130.0, "one-shot HSE06": 93.8}], "agreement": {"margin": 3.0, "all methods": {"on_each_member's_sign": {"agree": 4, "disagree": 0}, "on_each_pair's_order": {"agree": 4, "disagree": 1, "too_close_to_tell": 1}}, "r²SCAN against r²SCAN+rVV10": {"on_each_member's_sign": {"agree": 4, "disagree": 0}, "on_each_pair's_order": {"agree": 5, "disagree": 0, "too_close_to_tell": 1}, "mean_difference": -38.9, "mean_absolute_difference_as_percent_of_the_mean_size": 22.7, "mean_absolute_difference_in_changes_between_members_as_percent_of_their_mean_size": 21.8}, "PBEsol against r²SCAN+rVV10": {"on_each_member's_sign": {"agree": 4, "disagree": 0}, "on_each_pair's_order": {"agree": 5, "disagree": 0, "too_close_to_tell": 1}, "mean_difference": -55.1, "mean_absolute_difference_as_percent_of_the_mean_size": 32.2, "mean_absolute_difference_in_changes_between_members_as_percent_of_their_mean_size": 17.7}, "LDA against r²SCAN+rVV10": {"on_each_member's_sign": {"agree": 4, "disagree": 0}, "on_each_pair's_order": {"agree": 4, "disagree": 1, "too_close_to_tell": 1}, "mean_difference": -23.1, "mean_absolute_difference_as_percent_of_the_mean_size": 13.5, "mean_absolute_difference_in_changes_between_members_as_percent_of_their_mean_size": 61.5}, "one-shot HSE06 against r²SCAN+rVV10": {"on_each_member's_sign": {"agree": 4, "disagree": 0}, "on_each_pair's_order": {"agree": 5, "disagree": 0, "too_close_to_tell": 1}, "mean_difference": -64.1, "mean_absolute_difference_as_percent_of_the_mean_size": 37.4, "mean_absolute_difference_in_changes_between_members_as_percent_of_their_mean_size": 6.4}}}, {"quantity": "the film's gap, in eV", "methods_and_checks": ["Single points, in VASP unless another code is named, on r²SCAN+rVV10 structures that the learned potential PET-MAD searched, at 0 K with static nuclei. One-shot HSE06 is HSE06's energy and levels on r²SCAN+rVV10's orbitals, without self-consistency. The crystals' ionisation energies in HSE06, one-shot or self-consistent, against 9 from photoemission on oxides and GaN: 7% off on average (our mark is 10%), and 3 are too large in size; the changes between them are 71% off (mark 50%), and 24 of 27 go the right way. This missed our marks. A search with twice the effort, from another seed, found a lower form, by over 0.02 J/m², in 0 of 40 bare films that keep their phase. The largest gain was 0.00 J/m², or 0% of their mean surface energy. The records give the forms so found, but a film with no such start may have missed as much. One-shot gaps are wider than self-consistent ones by 10% in TiO2, 32% in CeO2, and within 5% of them in our other compounds that had both."], "members": [{"member": "at -2% biaxial strain", "r²SCAN+rVV10": 3.02, "one-shot HSE06": 4.19}, {"member": "at its crystal's own lattice", "r²SCAN+rVV10": 2.9, "one-shot HSE06": 4.05}, {"member": "at +2% biaxial strain", "r²SCAN+rVV10": 2.75, "one-shot HSE06": 3.88}, {"member": "with its lattice free", "r²SCAN+rVV10": 2.98, "one-shot HSE06": 4.14}], "agreement": {"margin": 0.05, "one-shot HSE06 against r²SCAN+rVV10": {"on_each_member's_sign": {"agree": 4, "disagree": 0}, "on_each_pair's_order": {"agree": 5, "disagree": 0, "too_close_to_tell": 1}, "mean_difference": 1.15, "mean_absolute_difference_as_percent_of_the_mean_size": 39.6, "mean_absolute_difference_in_changes_between_members_as_percent_of_their_mean_size": 14.6}}}, {"quantity": "the crystal's ionisation energy through the film's faces, as their mean, in eV", "methods_and_checks": ["Single points, in VASP unless another code is named, on r²SCAN+rVV10 structures that the learned potential PET-MAD searched, at 0 K with static nuclei. One-shot HSE06 is HSE06's energy and levels on r²SCAN+rVV10's orbitals, without self-consistency. The crystals' ionisation energies in HSE06, one-shot or self-consistent, against 9 from photoemission on oxides and GaN: 7% off on average (our mark is 10%), and 3 are too large in size; the changes between them are 71% off (mark 50%), and 24 of 27 go the right way. This missed our marks. A search with twice the effort, from another seed, found a lower form, by over 0.02 J/m², in 0 of 40 bare films that keep their phase. The largest gain was 0.00 J/m², or 0% of their mean surface energy. The records give the forms so found, but a film with no such start may have missed as much. One-shot gaps are wider than self-consistent ones by 10% in TiO2, 32% in CeO2, and within 5% of them in our other compounds that had both."], "members": [{"member": "at -2% biaxial strain", "r²SCAN+rVV10": 7.38, "one-shot HSE06": 8.22}, {"member": "at its crystal's own lattice", "r²SCAN+rVV10": 7.33, "one-shot HSE06": 8.18}, {"member": "at +2% biaxial strain", "r²SCAN+rVV10": 7.25, "one-shot HSE06": 8.09}, {"member": "with its lattice free", "r²SCAN+rVV10": 7.36, "one-shot HSE06": 8.21}], "agreement": {"margin": 0.05, "one-shot HSE06 against r²SCAN+rVV10": {"on_each_member's_sign": {"agree": 4, "disagree": 0}, "on_each_pair's_order": {"agree": 3, "disagree": 0, "too_close_to_tell": 3}, "mean_difference": 0.845, "mean_absolute_difference_as_percent_of_the_mean_size": 11.5, "mean_absolute_difference_in_changes_between_members_as_percent_of_their_mean_size": 9.5}}}, {"quantity": "the mean surface stress, in N/m", "methods_and_checks": ["Single points, in VASP unless another code is named, on r²SCAN+rVV10 structures that the learned potential PET-MAD searched, at 0 K with static nuclei. One-shot HSE06 is HSE06's energy and levels on r²SCAN+rVV10's orbitals, without self-consistency. It hasn't been checked against measurements. A search with twice the effort, from another seed, found a lower form, by over 0.02 J/m², in 0 of 40 bare films that keep their phase. The largest gain was 0.00 J/m², or 0% of their mean surface energy. The records give the forms so found, but a film with no such start may have missed as much."], "members": [{"member": "at -2% biaxial strain", "r²SCAN+rVV10": 1.99}, {"member": "at its crystal's own lattice", "r²SCAN+rVV10": 2.43}, {"member": "at +2% biaxial strain", "r²SCAN+rVV10": 2.93}]}]}